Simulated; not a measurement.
{"property": "capture of carriers at a defect's level", "host": "monoclinic HfO₂", "formula": "HfO2", "space_group": "P2_1/c", "defect": "Lu on a site of Hf next to Si on a site of Hf", "symbol": "Lu_Hf–Si_Hf", "level": "(+1/0)", "series": ["Capture at the levels of Lu_Hf–Si_Hf in monoclinic HfO₂", "Capture at the (+1/0) level of Lu_Hf in monoclinic HfO₂, alone and with a neighbouring defect", "Capture at the (+1/0) level of Si_Hf in monoclinic HfO₂, alone and with a neighbouring defect"], "method": "Every value is calculated by DFT, and not measured, in our plane-wave PAW DFT code. Each is under its method's name: the screened hybrid HSE06; DD-r²SCAN, which is r²SCAN with a share of 1/ε∞ = 0.22 of unscreened exact exchange; the middle-range hybrid HISS; or plain r²SCAN, whose gap is too narrow. The cell has 144 sites, on r²SCAN's lattice, with one mean-value k-point and smooth cutoffs centred on 510 eV (HSE06 and HISS) and 540 eV (DD-r²SCAN and r²SCAN). Each charge's start came from a search of many sites, shapes and spins in r²SCAN and HSE06, on an earlier build. HSE06 relaxed those starts. To find two states that a downhill path joins, one charge's structure is then given the other charge and relaxed. Each method relaxed both states at those spins, and followed each along the line through the minima, with closed shells kept unpolarised. Lower electronic states were searched for at both minima's structures, and not at the other points. The points take a looser SCF tolerance than the default, which moved a test's energy by under 0.2 meV. Where the carrier leaves its orbital on the defect, the difference of the two curves is extended as a straight line. Levels have Kumagai and Oba's correction (Phys. Rev. B 89, 195205), and count from that method's own band edges. The ions beyond the cell are added, as a second vibration that a point charge displaces, to the relaxation energies, Huang–Rhys factors, light, barriers and cross-sections. Cross-sections follow Alkauskas, Yan and Van de Walle (Phys. Rev. B 90, 075202), on each method's anharmonic curves. All take HSE06's electron–phonon coupling with the bands within 26 meV of the edge, uncorrected for the cell's charge, and a point charge's Sommerfeld factor at HSE06's harmonic mean mass. That analysis is by our own code. There is no spin–orbit coupling, dispersion term, vibrational entropy or narrowing of the gap by vibrations.", "lab_check": {"result": "This kind missed most of the marks that were set before it was compared with measurements. Only its levels passed. The figures are HSE06's, mostly for Si, Ge and GaN, and no gate oxide or silicon nitride was checked.", "levels": "Passed in HSE06 and DD-r²SCAN, and missed in the other two. 55 of 57 were found, and missed by 0.13 eV on average (10% of the gap), and by up to 0.67. DD-r²SCAN's missed by 0.13, HISS's by 0.18 and r²SCAN's by 0.28. Differences within a host missed by 0.14 eV, which is 90% of their mean size, though those over 0.2 eV had the right sign in 93% of pairs. The only three in oxides (Ga₂O₃ and ZnO) were all about 0.4 eV too shallow (34 to 71% of their depth). HSE06's gaps of GaN and AlN are 8% too narrow, and the other hybrids' 5 to 16% too wide. Oxides' gaps may be further off.", "relaxation_energies": "Missed. 20 were too large by 0.17 eV on average (53% of the measured mean), as an offset and not a factor, and the other hybrids' were larger still. In GaN about 0.07 eV of that comes from how the measured ones are defined. Changes within a host were good to 28%, and those over 0.1 eV had the right sign in 96% of pairs. Ten phonon energies were 37% too low, largely as they leave out the ions beyond the cell.", "light": "Missed. All 16 energies were too low, by 0.45 eV on average (17%; DD-r²SCAN's missed by 12% and HISS's by 11%) and by up to 1.3 in ZnO, though changes over 0.2 eV within a host all had the right sign. Ten widths in GaN were within 11% on average, but their order was unreliable.", "cross_sections": "Missed badly. 30 of 44 got a value. The 16 that release under three times their relaxation energy were off by a median factor of 10, and by up to 10⁵. The other 14 were off by a median factor of about 6,000, and by up to 10¹⁰ or more, nearly all too low, as were all 7 at attractive centres.", "barriers": "Missed. The cross-sections' own had a value for only 11, which missed by 0.02 eV on average, or as much as their size. Of the 16 classical barriers on the curves, 8 were under 0.1 eV, and the rest were 0.12 to 2.3 eV. So a high barrier or a small cross-section here doesn't show that the real capture is slow."}, "known_error": "A random sample, of 69 levels of 25 defects, was repeated in HSE06 in a cell about twice as large, at one k-point. In gaps over 2 eV the levels moved by 0.3% of the gap on average, the relaxation energies by 1.5% of their mean and the barriers by 5% of theirs. In narrower gaps those were 1.3%, 7% and 27%, the last mostly in a few cases. Cross-sections typically moved under twofold, but at worst by over 10⁵ (in Ge). By the later, fuller set of those repeats, about one in nine distances between the minima, and one in seven Huang–Rhys factors, moved by 10% or more. Searching 26 crossings in all coordinates changed their barriers by about 20% of their mean, and lowered 5 by over 0.1 eV. In a small cell, VASP's HSE06 repeated 172 sums of the two relaxation energies to 0.3% of their mean in the wider gaps, and to 0.5% in the narrower. In one more it ended in another electronic state, and was 55% higher. A barrier that rests on an extended curve is rough. Searching 61 defects again, with three times the random moves, found a lower state at 7 of their 183 stable charges (4%).", "definitions": "Q is the mass-weighted distance along the straight line from the higher charge's minimum (x = 0) to the lower's (x = 1). A charge's relaxation energy is its energy at the other's structure above its own minimum. Its phonon energy is from the cell's curvature along Q about that minimum, and its Huang–Rhys factor counts the phonons in its relaxation. A barrier on the curves is the least classical energy at which the two states meet, with the carrier at its band's edge. Tunnelling or a crossing off the line can make a real activation energy far lower, and a repulsive centre's field adds to it. Marcus's is (released − λ)²/4λ, for the mean relaxation energy λ, where the two are within twofold. A capture is inverted if it releases more than the final charge's relaxation energy. Light's energies are vertical ones, between the level and that band's edge. They're given where they lie in the gap and both charges keep the carrier on the defect, and don't show that it glows. A width is at half height, for a Gaussian. It takes one vibration along the line for all those in the cell, and so is narrower than they would give wherever soft and stiff ones both take part. A cross-section is for direct capture by many phonons alone, into one final structure, and is the coefficient over √(3kT/m), with the density-of-states mass. It leaves out capture through excited or hydrogen-like states, other vibrations, Auger capture and light, so a real one can be far larger. The carrier is taken to be in its band, though many oxides trap holes by themselves. A host's atom between the sites, with an empty site beside it, has sometimes just swung aside by about 1 Å, with its bonds whole. A small v is a vacancy.", "notes_with_values_in_HSE06_unless_they_name_another_method": ["In this host HSE06 traps a hole with no defect, about 0.11 eV from its band's edge. So a defect binds one only by as much as its level is deeper than that.", "Some of these results are doubtful; see the notes after them."], "band_gap_eV": {"HSE06": 5.72, "DD-r²SCAN": 6.58, "HISS": 6.58, "r²SCAN": 4.59}, "level_above_valence_band_eV": {"HSE06": 0.5, "DD-r²SCAN": 1.05, "HISS": 1.09, "r²SCAN": -0.06}, "distance_between_the_minima_u½Å": {"HSE06": 2.52, "DD-r²SCAN": 2.7, "HISS": 2.94, "r²SCAN": 1.7}, "longest_move_of_an_atom_Å": {"HSE06": 0.21, "DD-r²SCAN": 0.2, "HISS": 0.19, "r²SCAN": 0.14}, "part_of_each_relaxation_energy_from_ions_beyond_the_cell_eV": 0.28, "states": [{"charge": 1, "net_spin_μB": 2, "structure_in_HSE06": "One Lu lies on a 7-fold site of Hf, with 7 O at 2.12 to 2.54 Å. One Si lies 0.40 Å from a 7-fold site of Hf, with 6 O at 1.75 to 1.89 Å. Those two atoms are 4.10 Å apart.", "relaxation_is_a_rough_one_from_an_extended_curve_in": "HSE06 and r²SCAN", "relaxation_energy_eV": {"HSE06": 0.93, "DD-r²SCAN": 1.05, "HISS": 1.17, "r²SCAN": 0.45}, "phonon_energy_meV": {"HSE06": 30, "DD-r²SCAN": 30, "HISS": 30, "r²SCAN": 18}, "Huang_Rhys_factor": {"HSE06": 25.0, "DD-r²SCAN": 29.0, "HISS": 33.0, "r²SCAN": 12.0}}, {"charge": 0, "net_spin_μB": 1, "structure_in_HSE06": "One Lu lies on a 7-fold site of Hf, with 7 O at 2.12 to 2.72 Å. One Si lies 0.36 Å from a 7-fold site of Hf, with 6 O at 1.76 to 1.97 Å. Those two atoms are 4.06 Å apart.", "relaxation_energy_eV": {"HSE06": 1.09, "DD-r²SCAN": 1.19, "HISS": 1.31, "r²SCAN": 0.56}, "phonon_energy_meV": {"HSE06": 35, "DD-r²SCAN": 35, "HISS": 34, "r²SCAN": 29}, "Huang_Rhys_factor": {"HSE06": 26.0, "DD-r²SCAN": 30.0, "HISS": 34.0, "r²SCAN": 13.0}}], "electron_capture": {"reaction": "Lu_Hf–Si_Hf(+1) + e⁻ → Lu_Hf–Si_Hf(0)", "centre": "attractive", "energy_released_eV": {"HSE06": 5.22, "DD-r²SCAN": 5.53, "HISS": 5.48, "r²SCAN": 4.65}, "barrier_rests_on_an_extended_curve_in": "HSE06, DD-r²SCAN, HISS and r²SCAN", "barrier_on_the_curves_eV": {"HSE06": "over 2.5", "DD-r²SCAN": "over 2.5", "HISS": "over 2.5", "r²SCAN": "over 2.5"}, "Marcus's_barrier_eV": {"HSE06": "over 2.5", "DD-r²SCAN": "over 2.5", "HISS": "over 2.5", "r²SCAN": "over 2.5"}, "emitted_light_eV": {"HSE06": 4.13, "DD-r²SCAN": 4.34, "HISS": 4.17, "r²SCAN": 4.09}, "its_width_at_0_K_eV": {"HSE06": 0.52, "DD-r²SCAN": 0.53, "HISS": 0.55, "r²SCAN": 0.44}, "absorbed_light_that_frees_the_carrier_eV": {"DD-r²SCAN": 6.58}, "doubts_on_the_cross_section": "In HSE06 the capture releases over three times its relaxation energy, where one vibration gives far too little, and other routes usually take over. An attractive centre often captures much faster through its hydrogen-like states.", "direct_multiphonon_cross_section_at_300_K_cm²": {"HSE06": "under 1e-24", "DD-r²SCAN": "under 1e-24", "HISS": "under 1e-24", "r²SCAN": "under 1e-24"}, "in_HSE06": {"coupling_eV_per_u½Å": 0.021, "coupling_taken_at": "Lu_Hf–Si_Hf(+1)", "Sommerfeld_factor_at_300_K": 10.0}}, "hole_capture": {"reaction": "Lu_Hf–Si_Hf(0) + h⁺ → Lu_Hf–Si_Hf(+1)", "centre": "neutral", "energy_released_eV": {"HSE06": 0.5, "DD-r²SCAN": 1.05, "HISS": 1.09, "r²SCAN": -0.06}, "barrier_rests_on_an_extended_curve_in": "HSE06 and r²SCAN", "barrier_on_the_curves_eV": {"HSE06": 0.06, "DD-r²SCAN": 0.0, "HISS": 0.0}, "Marcus's_barrier_eV": {"HSE06": 0.07, "DD-r²SCAN": 0.0, "HISS": 0.0, "r²SCAN": 0.16}, "absorbed_light_that_frees_the_carrier_eV": {"HSE06": 1.59, "DD-r²SCAN": 2.24, "HISS": 2.41, "r²SCAN": 0.5}, "doubts_on_the_cross_section": "A value over 1.4e-14 cm² passes what s-wave scattering allows at 300 K, so it only shows that the capture is very fast.", "direct_multiphonon_cross_section_at_300_K_cm²": {"HSE06": 3.7e-15, "DD-r²SCAN": 3.8e-14, "HISS": 3.9e-14, "r²SCAN": 4.3e-17}, "its_range_among_the_hybrids_in_decades": 1.0, "in_HSE06": {"coupling_eV_per_u½Å": 0.036, "coupling_taken_at": "Lu_Hf–Si_Hf(+1)", "Sommerfeld_factor_at_300_K": 1.0, "coefficient_at_300_K_cm³_per_s": 2.5e-08, "cross_section_cm²": {"150 K": 3.4e-15, "450 K": 4.1e-15}, "its_activation_energy_near_300_K_eV": 0.01}}, "agreement_between_methods": {"the_level_lies": {"in the gap's lower half": "HSE06, DD-r²SCAN and HISS", "outside the gap": "r²SCAN"}, "the_lower_barrier_on_the_curves_is": {"the hole's": "HSE06, DD-r²SCAN, HISS and r²SCAN"}, "the_electron's_capture_is": {"inverted": "HSE06, DD-r²SCAN, HISS and r²SCAN"}, "the_hole's_capture_is": {"not inverted": "HSE06, HISS and r²SCAN", "inverted": "DD-r²SCAN"}, "range_of_λ_among_the_hybrids_as_percent_of_its_mean": 21}, "atoms_in_HSE06": {"bonds_and_near_distances_that_change_most_Å_from_+1_to_0": ["O6–O13 2.51 → 2.18", "O6–Lu1 2.543 → 2.717", "Hf1–O5 2.389 → 2.239", "O4–Hf3 2.795 → 2.646", "Hf2–O13 2.196 → 2.081", "O6–Si1 1.892 → 1.781", "O5–Si1 1.866 → 1.974"], "columns": "atom | place at x = 0, in Å from the defect's middle | move to x = 1, in Å | moments at x = 0 and 1, in μB | Bader charges likewise", "nearest_atoms": ["Lu1 | -1.45 1.39 0.37 | 0.02 0.01 0.00 | 0.01 0.01 | 2.24 2.24", "Si1 | 1.45 -1.39 -0.37 | -0.02 0.01 0.06 | 0.01 0.01 | 3.29 3.28", "O1 | -0.09 -2.22 -0.33 | -0.02 -0.02 -0.01 | 0.06 0.02 | -1.47 -1.49", "O2 | 2.40 -2.64 -1.26 | -0.01 0.00 0.01 | 0.00 0.00 | -1.51 -1.50", "O3 | 0.77 -0.60 -1.84 | -0.01 0.02 0.04 | 0.02 0.01 | -1.46 -1.46", "O4 | 2.17 -2.18 1.12 | -0.02 -0.14 0.02 | 0.07 0.00 | -1.47 -1.49", "O5 | 2.83 -0.20 -0.77 | 0.09 -0.02 -0.11 | 0.05 0.00 | -1.47 -1.47", "O6 | 0.65 -0.01 0.64 | 0.20 -0.03 0.06 | 0.83 0.51 | -0.90 -1.16", "O7 | -0.20 2.93 -0.39 | -0.01 0.03 0.01 | 0.01 0.00 | -1.36 -1.37", "O8 | -2.11 -0.12 -1.07 | 0.00 0.00 0.01 | 0.00 0.00 | -1.41 -1.42", "O9 | -0.62 2.08 2.30 | 0.01 0.00 -0.02 | 0.00 0.00 | -1.37 -1.37", "O10 | -3.03 2.57 1.42 | 0.01 -0.01 -0.01 | 0.00 0.00 | -1.41 -1.41", "O11 | -2.56 -0.17 1.62 | 0.01 0.00 0.00 | 0.00 0.00 | -1.41 -1.41", "O12 | -2.61 2.50 -1.27 | 0.01 0.00 0.00 | 0.00 0.00 | -1.41 -1.41", "O13 | 2.84 0.10 1.84 | -0.13 0.01 -0.04 | 0.71 0.39 | -0.87 -1.11", "Hf1 | 4.11 -1.60 -2.21 | -0.02 0.02 0.01 | 0.00 0.00 | 2.76 2.77", "Hf2 | 1.04 1.05 2.67 | 0.01 -0.04 -0.01 | 0.01 0.00 | 2.76 2.76", "O14 | -0.15 -0.50 3.24 | -0.03 0.02 0.07 | 0.04 0.00 | -1.34 -1.36", "Hf3 | 0.96 -4.22 2.60 | 0.02 0.02 -0.02 | 0.00 0.00 | 2.74 2.75"]}, "curves_in_HSE06": {"columns": "x | Q in u½Å | the cell's energy in eV above its own minimum, of Lu_Hf–Si_Hf(+1) | of Lu_Hf–Si_Hf(0). Brackets mark a point that the curve leaves out, as one charge's electrons are changing their state there or before it, and a dash one that wasn't obtained.", "points": ["-1.91 | -4.81 | 2.599 | (5.512)", "-1.40 | -3.52 | 1.398 | 3.941", "-0.92 | -2.31 | 0.600 | 2.655", "-0.45 | -1.13 | 0.144 | 1.598", "0.00 | 0.00 | 0.000 | 0.805", "0.25 | 0.63 | 0.043 | 0.468", "0.50 | 1.26 | 0.171 | 0.216", "0.75 | 1.89 | 0.369 | 0.056", "1.00 | 2.52 | (0.513) | 0.000", "1.40 | 3.52 | (0.668) | 0.158", "1.77 | 4.45 | (1.113) | 0.624", "2.13 | 5.35 | (1.890) | 1.429", "2.48 | 6.23 | (3.067) | 2.637"]}, "host_crystal": {"primitive_cell_Å": ["5.1136 0.0000 -0.0068", "0.0000 5.1816 0.0000", "-0.8647 0.0000 5.2237"], "supercell_matrix": [[-1, 2, -1], [1, 2, 1], [2, -1, -1]], "nearest_image_Å": 12.4, "means_over_directions_in_r²SCAN": {"optical_permittivity": 4.55, "static_permittivity": 17.6, "mean_longitudinal_optical_phonon_meV": 83}, "masses_of_one_band_and_valley_in_HSE06": {"electron": {"density_of_states": 1.6, "harmonic_mean": 1.3}, "hole": {"density_of_states": 3.1, "harmonic_mean": 2.7}}}, "notes_on_the_results": {"notes_with_values_in_HSE06_unless_they_name_another_method": ["The search for starts, in HSE06 or r²SCAN, met a state well under its own lowest Lu_Hf–Si_Hf(+1), at this charge or another, in which the host had rearranged further or another defect had formed. That state wasn't taken as a start.", "This Lu_Hf–Si_Hf(0) lies 0.03 eV above the lowest that was found at that charge. The level between the two charges' lowest states is at 0.47 eV from the valence band's edge.", "The search for starts, in HSE06 or r²SCAN, met a state well under its own lowest Lu_Hf–Si_Hf(0), at this charge or another, in which the host had rearranged further or another defect had formed. That state wasn't taken as a start.", "In HSE06, DD-r²SCAN and HISS a second electron changes its orbital between the two states, so a real capture probably passes through an excited state.", "In r²SCAN the level lies outside the gap, so one of the two charges would give up its carrier to a band.", "With no defect, this host traps two holes in HSE06 as an O–O bond, and this level is little deeper than that, if at all. "]}, "run_times": ["HSE06 relaxation and search for lower electronic states in our DFT code, 3 runs (144 atoms): 33 to 44 s each on one H100.", "HSE06 in our DFT code: both charges' relaxations, the points of both curves, and the searches for lower electronic states (144 atoms): 335 s on one H100.", "HSE06 relaxation of the perfect supercell, and band edges in the primitive cell, in our DFT code (144 atoms): 19 s on one H200.", "HSE06 electron–phonon couplings with the band edges in our DFT code (144 atoms): 138 s on one H100.", "DD-r²SCAN in our DFT code: both charges' relaxations, the points of both curves, and the searches for lower electronic states (144 atoms): 423 s on one H100.", "DD-r²SCAN relaxation of the perfect supercell, and band edges in the primitive cell, in our DFT code (144 atoms): 17 s on one H200.", "HISS in our DFT code: both charges' relaxations, the points of both curves, and the searches for lower electronic states (144 atoms): 488 s on one H100.", "HISS relaxation of the perfect supercell, and band edges in the primitive cell, in our DFT code (144 atoms): 49 s on one H200.", "r²SCAN in our DFT code: both charges' relaxations, the points of both curves, and the searches for lower electronic states (144 atoms): 2,151 s on 32 vCPUs (AMD EPYC 9755).", "r²SCAN relaxation of the perfect supercell, and band edges in the primitive cell, in our DFT code (144 atoms): 20 s on 32 vCPUs (AMD EPYC)."]}